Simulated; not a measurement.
{"formula": "CrO(SeO4)", "space_group": "P-1", "property": "effective masses", "method": {"name": "r²SCAN without spin–orbit coupling or phonons, as the bare bands' conductivity masses, averaged over each edge's carriers at 300 K", "program": "The DFT code and BoltzTraP2 26.3.1", "known_error": "We have no test on magnets, whose masses depend strongly on the functional."}, "notes": ["A carrier's mass is the harmonic mean over directions.", "The distance to the next band is the least at one k-point, among the states within 0.1 eV of the edge.", "The moments are held in their order, which a real crystal may have lost at 300 K. Another order, even of nearly the same energy, can halve or double a heavy mass.", "Values are capped at 50 mₑ. A heavier mass is only rough, and the interpolation's noise can make it far too light.", "The remaining notes are on the crystal's structure and ground state.", "r²SCAN can choose the wrong magnetic order, or give one to a crystal that really has none."], "caution": "Some of these results are doubtful; see the notes after them.", "values": {"electron_mass_mₑ": 0.59, "electron_masses_by_direction_mₑ": {"along c": 0.2, "along [1−10]": 20, "at 28° from [111]": "over 50"}, "electron_density_of_states_mass_mₑ": 3.9, "effective_density_of_conduction_states_at_300_K_per_cm3": 1.9e+20, "distance_to_the_next_conduction_band_of_its_spin_eV": 0.05, "hole_mass_mₑ": 0.48, "hole_masses_by_direction_mₑ": {"along c": 0.16, "at 28° from [110]": 29, "along [1−10]": "over 50"}, "hole_density_of_states_mass_mₑ": 4.8, "effective_density_of_valence_states_at_300_K_per_cm3": 2.6e+20, "distance_to_the_next_valence_band_of_its_spin_eV": 0.05}, "structure": {"cell": {"a": 5.242, "b": 5.265, "c": 7.008, "alpha": 109.67, "beta": 109.46, "gamma": 91.14}, "sites": [["Cr", "1a", 0, 0, 0], ["Cr", "1b", 0, 0, 0.5], ["Se", "2i", 0.3788, 0.6244, 0.2512], ["O", "2i", 0.0442, 0.9585, 0.7419], ["O", "2i", 0.2507, 0.7336, 0.0482], ["O", "2i", 0.2748, 0.7575, 0.4583], ["O", "2i", 0.2855, 0.3237, 0.6558], ["O", "2i", 0.3174, 0.2908, 0.1579]], "relaxed_in": "r²SCAN", "starting_structure": "a calculated one from the Alexandria database"}, "ground_state": {"method": "r²SCAN", "program": "dft", "energy_above_hull_meV_per_atom": 55, "magnetic_order": "antiferromagnetic", "kind_of_order_is_decided_in_this_method": false}, "notes_on_the_results": {"notes": ["Electrons: 0.20 mₑ along c, 20.3 along [1−10] and 390 at 28° from [111], with a harmonic mean of 0.59. Their density-of-states mass, with all bands and valleys, is 3.85 mₑ. At the edge's own wavevector, the next band of its spin lies 0.10 eV higher. Among the states within 0.1 eV of the edge, that vertical distance falls to about 0.05 eV.", "Holes: 0.16 mₑ along c, 29.0 at 28° from [110] and over 180 along [1−10], with a harmonic mean of 0.48. Their density-of-states mass, with all bands and valleys, is 4.79 mₑ. At the edge's own wavevector, the next band of its spin lies 0.14 eV lower. Among the states within 0.1 eV of the edge, that vertical distance falls to about 0.05 eV.", "The gap of these bands, 0.39 eV, is well under HSE06's, 1.07, but HSE06 can overstate the gaps of such compounds, so either may be the nearer.", "The real crystal may be a metal, without these band edges.", "The magnetic cell is twice as large as the crystal's primitive cell. That folds the bands, so the next band can be the same one, brought from another wavevector.", "The remaining notes are on the crystal's structure and ground state.", "The magnetic order is undecided, since the lowest states are too close to rank with confidence.", "Without a U, the gap in r²SCAN of a compound with moments on an open d shell can be several times too narrow."]}, "run_times": {"this_property": ["r²SCAN single point with band energies, 6 runs (28 atoms, 120 k-points, spin-polarised): from 32 s (bands at 1 k-point) to 76 s (bands at 320 k-points) on 16 vCPUs (AMD EPYC), summing to 6.5 min.", "BoltzTraP2, band interpolation and Boltzmann transport (28 atoms, 8 bands, 621 irreducible k-points): 7 s on 4 vCPUs (AMD EPYC).", "Together these used 1.7 vCPU-hours."]}}